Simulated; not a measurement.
{"formula": "KVSbI6", "space_group": "P312", "property": "electric field gradients and quadrupole couplings", "method": {"name": "r²SCAN+U+rVV10 (U = 1 eV on V)", "program": "dft", "known_error": "In our tests on 74 crystals, none a known magnet or with a U, 83 quadrupole couplings lay typically 10% from the measured ones, but small ones can be far off, and in four salts with nearly degenerate d orbitals Fe's Mössbauer splittings were mostly 1.6 to 3 times too large."}, "notes": ["The gradients are for atoms at rest. Vzz is the tensor's principal value of largest size. A coupling is the size of eQVzz/h, for the isotope's tabulated quadrupole moment Q (Stone, IAEA, INDC(NDS)-0833, 2021).", "Spin–orbit coupling is left out, which can move the gradients at and beside Sb and I. In our tests it moved some heavy elements' by next to nothing, and Bi's in Bi₂Se₃ by over half.", "The gradients are those of the magnetic state, whose order, uneven filling of the orbitals or slight distortion can give a site a gradient or an asymmetry that the structure's symmetry forbids. Where it makes a site's atoms differ, the largest is given. An NQR line leaves out the hyperfine field of that order, which would split it.", "The remaining notes are on the crystal's structure and ground state.", "In our tests on five chlorides and bromides, the gap in r²SCAN with a U was up to 1.5 eV too narrow.", "With spin–orbit coupling a gap in r²SCAN+U+rVV10 is usually too narrow, so it needn't be nearer the real one than the gap without.", "r²SCAN+U+rVV10 can choose the wrong magnetic order, or give one to a crystal that really has none."], "caution": "Some of these results are doubtful; see the notes after them.", "structure": {"cell": {"a": 7.578, "c": 7.412}, "sites": [["K", "1a", 0, 0, 0], ["V", "1d", "1/3", "2/3", 0.5], ["Sb", "1f", "2/3", "1/3", 0.5], ["I", "6l", 0.0162, 0.3747, 0.7288]], "relaxed_in": "r²SCAN+U+rVV10 (U = 1 eV on V)", "starting_structure": "a calculated one from the Alexandria database"}, "values": {"sites": {"K": {"Vzz_1e21_V_per_m2": -0.46, "asymmetry": 0.0, "isotope": "39K", "quadrupole_coupling_size_MHz": 0.673, "highest_NQR_line_MHz": 0.336}, "V": {"Vzz_1e21_V_per_m2": 0.101, "asymmetry": 0.03, "isotope": "51V", "quadrupole_coupling_size_MHz": 0.126, "highest_NQR_line_MHz": 0.027}, "Sb": {"Vzz_1e21_V_per_m2": 1.1, "asymmetry": 0.14, "isotope": "121Sb", "quadrupole_coupling_size_MHz": 14.5, "highest_NQR_line_MHz": 4.32}, "I": {"Vzz_1e21_V_per_m2": -31.8, "asymmetry": 0.98, "isotope": "127I", "quadrupole_coupling_size_MHz": 529, "highest_NQR_line_MHz": 140}}}, "ground_state": {"method": "r²SCAN+U+rVV10", "program": "dft", "energy_above_hull_meV_per_atom": 43, "magnetic_order": "antiferromagnetic"}, "notes_on_the_results": {"notes": ["By Löwdin's projections, I's p orbital along the axis of Vzz holds 1.95 electrons, and the two across it 1.72 each on average. These counts move charge from anions to cations, so they compare only between sites with like neighbours, and to about 0.03 electron. In our tests such counts followed large changes of a gradient, but not always those of about 10%.", "Where the asymmetry is near 1, Vzz's sign and axis say little.", "The remaining notes are on the crystal's structure and ground state.", "The spins lie 7.4 Å or more apart and hardly couple, so they would be paramagnetic at all but the lowest temperatures.", "The ground state's band edges weren't searched for again with spin–orbit coupling, so its gap with that may be too wide."]}, "run_times": {"this_property": ["r²SCAN+U+rVV10 single point with electric field gradients (18 atoms, 90 k-points, spin-polarised): 2.9 min on 16 vCPUs (Intel Xeon).", "r²SCAN+U+rVV10 single point (18 atoms, 90 k-points, spin-polarised): 3.1 min on 16 vCPUs (Intel Xeon).", "Together these used 97 vCPU-minutes."]}}